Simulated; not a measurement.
{"formula": "CsAgCo2Cl8", "space_group": "P1", "property": "magnetic ground state among collinear orders", "method": {"name": "r²SCAN+U+rVV10 (U = 2.3 eV on Co)", "program": "dft", "known_error": "On oxides and halides with a U in our tests, it told rightly whether a magnet has a net moment or is an antiferromagnet in 158 of 184, missed measured ordered moments by 0.3 μB on average, and gave an order to 10 of 11 that really have none. Its competing phases and elements may have used any of our builds. Put on one zero, their energies agreed within 0.13 meV per atom in nine of ten, but about one magnetic run in fifty ended in another state."}, "notes": ["The moments are spins alone, and a site's is that within a sphere whose radius is about 0.4 of its atom's shortest bond.", "A label such as Co1 counts that element's sites, in the structure's order.", "In our tests on five chlorides and bromides, the gap in r²SCAN with a U was up to 1.5 eV too narrow.", "With a U, an order of the d orbitals can distort a crystal far more than it really does."], "caution": "Some of these results are doubtful; see the notes after them.", "structure": {"cell": {"a": 6.291, "b": 6.339, "c": 9.688, "alpha": 90.51, "beta": 108.09, "gamma": 119.51}, "sites": [["Cs", "1a", 0, 0, 0], ["Ag", "1a", 0.9958, 0.5045, 0.5008], ["Co", "1a", 0.4894, 0.2489, 0.7423], ["Co", "1a", 0.5025, 0.7586, 0.2581], ["Cl", "1a", 0.1061, 0.2181, 0.67], ["Cl", "1a", 0.2122, 0.448, 0.3233], ["Cl", "1a", 0.3403, 0.6706, 0.0164], ["Cl", "1a", 0.4416, 0.8917, 0.6777], ["Cl", "1a", 0.543, 0.1085, 0.3335], ["Cl", "1a", 0.6573, 0.327, 0.9842], ["Cl", "1a", 0.7496, 0.5597, 0.6629], ["Cl", "1a", 0.8894, 0.8028, 0.3342]], "relaxed_in": "r²SCAN+U+rVV10 (U = 2.3 eV on Co)", "starting_structure": "a calculated one from the Alexandria database"}, "values": {"magnetic_order": "antiferromagnetic", "kind_of_order_is_decided_in_this_method": true, "net_moment_μB_per_formula_unit": 0.0, "site_moments_μB": {"Co1": [2.79, -2.79], "Co2": [2.8, -2.8], "Cl6": [0.16, -0.16], "Cl3": [0.16, -0.16], "Cl7": [0.15, -0.15], "Cl2": [0.15, -0.15], "Cl1": [0.14, -0.14], "Cl8": [0.15, -0.15], "Cl4": [0.15, -0.15], "Cl5": [0.15, -0.15]}, "list_of_orders": [{"order": "the ground state's order (spins opposed in none of the Co1–Co2 pairs at 5.68 Å, all at 5.71 Å, none at 5.75 Å, none at 5.88 Å and all at 5.90 Å)", "energy_meV_per_magnetic_atom": -14.0}, {"order": "spins opposed in none of the Co1–Co2 pairs at 5.68 Å, all at 5.71 Å, none at 5.75 Å, all at 5.88 Å and none at 5.90 Å", "energy_meV_per_magnetic_atom": -13.3}, {"order": "spins opposed in none of the Co1–Co2 pairs at 5.68 Å, none at 5.71 Å, all at 5.75 Å, all at 5.88 Å and all at 5.90 Å", "energy_meV_per_magnetic_atom": -12.6}, {"order": "spins opposed in none of the Co1–Co2 pairs at 5.68 Å, none at 5.71 Å, all at 5.75 Å, none at 5.88 Å and none at 5.90 Å", "energy_meV_per_magnetic_atom": -12.1}, {"order": "spins opposed in all of the Co1–Co2 pairs at 5.68 Å, none at 5.71 Å, none at 5.75 Å, none at 5.88 Å and all at 5.90 Å", "energy_meV_per_magnetic_atom": -11.1}, {"order": "parallel spins", "energy_meV_per_magnetic_atom": 0}]}, "ground_state": {"method": "r²SCAN+U+rVV10", "program": "dft", "energy_above_hull_meV_per_atom": 105}, "notes_on_the_results": {"notes": ["By their coarse meshes of k-points, the list's energies can be several meV off.", "The crystal's relaxation began in space group R-3 with 12 atoms in the primitive cell, and didn't keep that symmetry.", "Spins are parallel out to 5.65 Å, and opposed in half of the Co1–Co2 pairs at 5.72 Å and in none at 5.88 Å. The spins form alternating (0 1 −1) layers, 5.1 Å apart.", "This is the lowest state found from 17 collinear starts. The list's distances and energies, per Co, are from rougher runs with fewer k-points, on the structure relaxed from parallel spins. With the two compared states relaxed and with the full k-points, this state lies 15.0 meV per Co below parallel spins. The list leaves out further states, from −10.2 up.", "The electrons with a U may settle in several states, and this is the lowest that a search found in this cell. The orbitals with a U have less symmetry than the starting structure, and the atoms were free to follow. A run that starts from free atoms' orbitals, with high parallel spins, ends instead in a metal. That lies 18 meV per atom above the lowest state that a search of the orbitals finds, with both on a starting guess that a learned potential had relaxed and DFT hadn't."]}}